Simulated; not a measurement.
{"formula": "Sr2Au5Sn3", "space_group": "Ibam", "property": "Bader charges", "method": {"name": "r²SCAN, with Bader's analysis of the density", "program": "our DFT code", "known_error": "In our tests on over 100 crystals, our DFT code's and VASP's mean charges of an element differed by 0.01 e in the median, and by about 0.3 e at most, in perchlorates, where our DFT code's match a calculation with all the electrons."}, "notes": ["Sites are numbered by element in the order of the structure's list, and are given only where an element's atoms differ by 0.05 e or more.", "A Bader charge is not an oxidation state: in a salt it's usually smaller, and in an alloy it also counts how the atoms share the space.", "Our own script averages the atoms' charges, and gives any maximum of the density on a bond between two like atoms of a non-metal or metalloid to those atoms.", "Electrons between the atoms, as in an electride, count as an atom's unless the density has a maximum there.", "The values leave out spin–orbit coupling."], "structure": {"cell": {"a": 11.32, "b": 12.956, "c": 6.682}, "sites": [["Sr", "8j", 0.2331, 0.1279, 0], ["Au", "4a", 0, 0, 0.25], ["Au", "8g", 0, 0.2698, 0.25], ["Au", "8j", 0.1514, 0.3893, 0], ["Sn", "4b", 0.5, 0, 0.25], ["Sn", "8j", 0.1158, 0.8645, 0]], "relaxed_in": "r²SCAN", "starting_structure": "a calculated one from the Alexandria database"}, "values": {"mean_charges_e": {"Sr": 1.47, "Au": -0.83, "Sn": 0.4}, "charges_of_unlike_sites_e": {"Au1": -0.94, "Au2": -0.67, "Au3": -0.93, "Sn1": 0.47, "Sn2": 0.37}, "mean_basin_volumes_Å3": {"Sr": 20.1, "Au": 27.2, "Sn": 23.0}}, "ground_state": {"method": "r²SCAN", "program": "our DFT code", "energy_above_hull_meV_per_atom": 8, "magnetic_order": "none"}, "run_times": {"this_property": ["Our DFT code, r²SCAN single point with Bader charges (20 atoms, 256 k-points): 24 s on 16 vCPUs (AMD EPYC)."]}}